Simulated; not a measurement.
{"formula": "K3BiZn2O6", "space_group": "C2/m", "property": "refractive index and optical absorption", "method": {"name": "r²SCAN by independent particles, moved to HSE06's gap, without excitons, local fields, phonons or spin–orbit coupling", "program": "dft", "known_error": "In our tests on 54 crystals with direct gaps over 1.2 eV, it missed the refractive index measured below the gap by 3% on average, while Abbe numbers were about a quarter too high, and absorption near the edge was often only half the measured."}, "notes": ["If p, d or f levels of Bi form a band edge, spin–orbit coupling mixes them, which can brighten a weak or forbidden transition, though not one that parity forbids, and can shrink the spread between polarisations.", "The onsets share the error of HSE06's gap. In our tests on 31 oxides and halides of Zn, Cd, Ga, In, Ge, Sn or Sb, HSE06's gap was nearly always narrower than the measured one, by 0.55 eV on average.", "The remaining notes are on the crystal's structure and ground state.", "The gap of an oxide of Zn, Cd, In or tetravalent Sn in r²SCAN is often half the real one."], "structure": {"cell": {"a": 5.575, "b": 9.713, "c": 6.329, "beta": 106.79}, "sites": [["K", "2a", 0, 0, 0], ["K", "4g", 0, 0.3251, 0], ["Bi", "2d", 0, 0.5, 0.5], ["Zn", "4h", 0, 0.1664, 0.5], ["O", "4i", 0.2371, 0, 0.687], ["O", "8j", 0.2255, 0.3374, 0.6818]], "relaxed_in": "r²SCAN", "starting_structure": "a calculated one from the Alexandria database"}, "values": {"refractive_index_at_long_wavelengths": 1.94, "electronic_permittivity": 3.75, "refractive_index_at_589_nm": 1.99, "refractive_index_at_589_nm_by_polarisation": {"perpendicular to the ab plane": 1.91, "along b": 2.03, "along a": 2.03}, "birefringence_at_long_wavelengths": 0.1, "birefringence_at_589_nm": 0.114, "abbe_number": 22, "onset_of_direct_absorption_at_1_per_μm_eV": 3.51, "onset_above_band_gap_eV": 0.61, "onset_of_direct_absorption_at_10_per_μm_eV": 3.99, "direct_absorption_at_589_nm_per_μm": 0, "efficiency_of_an_ideal_solar_cell_0.5_μm_thick_by_direct_absorption_percent": 1.5}, "ground_state": {"method": "r²SCAN", "program": "dft", "energy_above_hull_meV_per_atom": 32, "magnetic_order": "none"}, "notes_on_the_results": {"notes": ["Every transition is moved up by 1.09 eV, which makes the least direct gap 3.05 eV, as in HSE06. The band gap in HSE06 is 2.90 eV, and without phonons nothing is absorbed between the two.", "The transition across r²SCAN's least direct gap, at Γ, is forbidden or nearly so: its Kane energy 2|p|²/m is under 0.01 eV. The first transition at that point whose mean Kane energy is 1 eV or more lies 0.67 eV higher.", "Direct absorption that is under 1 per μm, but can still matter in a thick piece, begins at the least direct gap of 3.05 eV.", "Some polarisation reaches 1 per μm at 3.37 eV, and at 3.71 eV all of them do, a spread of 0.34 eV. The first polarisation lies along b and the last at 5° from c, 90° apart.", "Up to 10 eV, the mean ε₂, smoothed by 0.1 eV, has peaks of 2.8 at 4.7 eV, 1.5 at 5.5 eV, 5.1 at 6.9 eV and 4.7 at 8.7 eV.", "Sunlight (AM1.5G) offers 2.5 mA/cm² above the band gap of 2.90 eV, of which a film 500 nm thick on a mirror, with no reflection at its front, absorbs 0.7 by direct transitions. With only the radiative loss of a perfect absorber with that gap, a film's efficiency would be 1.5%."]}, "run_times": {"this_property": ["HSE06 single point with band energies (12 atoms, 4×4×4 k-mesh, bands at 1 k-point): 23 s on 16 vCPUs (Intel Xeon).", "r²SCAN single point with independent-particle optics (12 atoms, 100 k-points, 87 bands, k·p interpolation between the k-points): 64 s on 4 vCPUs (Intel Xeon).", "r²SCAN single point with independent-particle optics (12 atoms, 100 k-points, 1 k-point for the optics, 18 empty bands): 17 s on 4 vCPUs (Intel Xeon).", "Together these used 12 vCPU-minutes."]}}